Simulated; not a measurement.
{"formula": "KLaP2Se6", "space_group": "P2_1/c", "property": "refractive index and optical absorption", "method": {"name": "r²SCAN+rVV10 by independent particles, moved to HSE06's gap, without excitons, local fields, phonons or spin–orbit coupling", "program": "dft", "known_error": "In our tests on 54 crystals with direct gaps over 1.2 eV, it missed the refractive index measured below the gap by 3% on average, while Abbe numbers were about a quarter too high, and absorption near the edge was often only half the measured."}, "notes": ["Local fields, which are strong in a molecule or a molecular ion, would lower the index most along its bonds, and can halve the birefringence. r²SCAN+rVV10 misplaces the f levels of La, so the transitions from or to them are unreliable.", "The onsets share the error of HSE06's gap. In our tests on 150 semiconductors to which it gave 1 to 4 eV, HSE06 missed the measured gap by 0.3 eV on average, and was up to about 1 eV too narrow in ionic ones.", "The remaining notes are on the crystal's structure and ground state.", "The gap in r²SCAN+rVV10 is typically 20 to 30% too narrow, by our tests."], "structure": {"cell": {"a": 12.358, "b": 7.811, "c": 11.909, "beta": 109.85}, "sites": [["K", "4e", 0.1297, 0.0904, 0.3751], ["La", "4e", 0.3484, 0.6039, 0.5948], ["P", "4e", 0.2057, 0.6162, 0.2647], ["P", "4e", 0.3216, 0.0988, 0.753], ["Se", "4e", 0.1041, 0.5172, 0.3663], ["Se", "4e", 0.1232, 0.7085, 0.0822], ["Se", "4e", 0.2097, 0.2103, 0.1381], ["Se", "4e", 0.3258, 0.6868, 0.8632], ["Se", "4e", 0.4082, 0.193, 0.9355], ["Se", "4e", 0.4463, 0.5234, 0.1821]], "relaxed_in": "r²SCAN+rVV10", "starting_structure": "a calculated one from the Materials Project"}, "values": {"refractive_index_at_long_wavelengths": 2.52, "electronic_permittivity": 6.36, "refractive_index_at_589_nm": 2.71, "refractive_index_at_589_nm_by_polarisation": {"along b": 2.65, "at 10° from a": 2.66, "nearly perpendicular to the ab plane": 2.82}, "birefringence_at_long_wavelengths": 0.141, "birefringence_at_589_nm": 0.172, "abbe_number": 9.7, "onset_of_direct_absorption_at_1_per_μm_eV": 3.1, "onset_above_band_gap_eV": 0.11, "onset_of_direct_absorption_at_10_per_μm_eV": 3.31, "direct_absorption_at_589_nm_per_μm": 0, "efficiency_of_an_ideal_solar_cell_0.5_μm_thick_by_direct_absorption_percent": 3.6}, "ground_state": {"method": "r²SCAN+rVV10", "program": "dft", "energy_above_hull_meV_per_atom": 0, "magnetic_order": "none"}, "notes_on_the_results": {"notes": ["Every transition is moved up by 0.61 eV, which makes the least direct gap 3.01 eV, as in HSE06. That is also its band gap, to within 0.02 eV.", "The transition across r²SCAN+rVV10's least direct gap, at Γ, is weak: its Kane energy 2|p|²/m is 0.15 eV, as a mean over polarisations. The first transition at that point whose mean Kane energy is 1 eV or more lies 0.15 eV higher.", "Some polarisation reaches 1 per μm at 3.05 eV, and at 3.14 eV all of them do, a spread of 0.10 eV. The first polarisation lies along b and the last nearly perpendicular to the bc plane, 90° apart.", "Up to 10 eV, the mean ε₂, smoothed by 0.1 eV, has peaks of 8.9 at 5.1 eV and 6.0 at 8.3 eV.", "Sunlight (AM1.5G) offers 1.9 mA/cm² above the band gap of 2.99 eV, of which a film 500 nm thick on a mirror, with no reflection at its front, absorbs 1.5. With only the radiative loss of a perfect absorber with that gap, a film's efficiency would be 3.6%."]}, "run_times": {"this_property": ["HSE06 single point with band energies (40 atoms, 9 k-points, bands at 9 k-points): 57 s on 32 vCPUs (AMD EPYC).", "r²SCAN+rVV10 single point with independent-particle optics (40 atoms, 18 k-points, 492 bands, k·p interpolation between the k-points): 70 s on 16 vCPUs (AMD EPYC).", "r²SCAN+rVV10 single point with independent-particle optics (40 atoms, 18 k-points, 1 k-point for the optics, 119 empty bands): 59 s on 16 vCPUs (Intel Xeon).", "Together these used 65 vCPU-minutes."]}}